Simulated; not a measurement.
{"formula": "Cs2TeCl4F2", "space_group": "I4/mmm", "property": "effective masses", "method": {"name": "r²SCAN+rVV10 without spin–orbit coupling or phonons, as the bare bands' conductivity masses, averaged over each edge's carriers at 300 K", "program": "The DFT code and BoltzTraP2 26.3.1", "known_error": "In our tests against HSE06 with spin–orbit coupling, r²SCAN's mean masses were 8% off for the electrons of 12 semiconductors and 13% off for the holes of nine, which were mostly too light."}, "notes": ["A carrier's mass is the harmonic mean over directions.", "The distance to the next band is the least at one k-point, among the states within 0.1 eV of the edge.", "Spin–orbit coupling on its heavy atoms can change the masses markedly.", "Values are capped at 50 mₑ. A heavier mass is only rough, and the interpolation's noise can make it far too light.", "Coordinates of k are in the reciprocal axes of the conventional cell.", "The remaining notes are on the crystal's structure and ground state.", "The gap of a halide in r²SCAN+rVV10 is typically 25 to 35% too narrow, by our tests.", "With spin–orbit coupling a gap in r²SCAN+rVV10 is usually too narrow, so it needn't be nearer the real one than the gap without."], "values": {"electron_mass_mₑ": 0.88, "electron_masses_by_direction_mₑ": {"in the ab plane": 0.6, "along c": 24}, "electron_density_of_states_mass_mₑ": 3.5, "effective_density_of_conduction_states_at_300_K_per_cm3": 1.7e+20, "conduction_bottom_at": "zone-boundary point k = (0.5, 0, 0.5)", "distance_to_the_next_conduction_band_eV": 0.65, "hole_mass_mₑ": 1.6, "hole_masses_by_direction_mₑ": {"in the ab plane": 1.1, "along c": "over 50"}, "hole_density_of_states_mass_mₑ": 4.1, "effective_density_of_valence_states_at_300_K_per_cm3": 2.1e+20, "valence_top_at": "zone-boundary point k = (0.5, 0.5, 0.5)", "distance_to_the_next_valence_band_eV": 1.72}, "structure": {"cell": {"a": 7.182, "c": 10.09}, "sites": [["Cs", "4d", 0, 0.5, 0.25], ["Te", "2a", 0, 0, 0], ["Cl", "8h", 0.2529, 0.2529, 0], ["F", "4e", 0, 0, 0.2032]], "relaxed_in": "r²SCAN+rVV10", "starting_structure": "a calculated one, made by putting other elements into a structure from the Materials Project or the Crystallography Open Database and relaxing it with the learned potential PET-OMat"}, "ground_state": {"method": "r²SCAN+rVV10", "program": "dft", "energy_above_hull_meV_per_atom": 66, "magnetic_order": "none"}, "notes_on_the_results": {"notes": ["Holes, whose edge lies at the zone-boundary point k = (0.5, 0.5, 0.5): 1.08 mₑ in the ab plane and 240 along c, with a harmonic mean of 1.61. Their density-of-states mass, with all bands and valleys, is 4.10 mₑ. At the edge's own wavevector, the next band lies 2.03 eV lower. Among the states within 0.1 eV of the edge, that vertical distance falls to about 1.72 eV."]}, "run_times": {"this_property": ["r²SCAN+rVV10 single point with band energies (9 atoms, 75 k-points, bands at 27 k-points): 12 s on 4 vCPUs (Intel Xeon).", "r²SCAN+rVV10 single point with band energies, 5 runs (9 atoms, 75 k-points): from 10 s (bands at 163 k-points) to 31 s (bands at 320 k-points) on 16 vCPUs (Intel Xeon), summing to 90 s.", "BoltzTraP2, band interpolation and Boltzmann transport (9 atoms, 3 bands, 566 irreducible k-points): 10 s on 4 vCPUs (AMD EPYC).", "Together these used 25 vCPU-minutes."]}}